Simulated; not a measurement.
{"formula": "Cs2NaAlSb2", "space_group": "Ibam", "property": "electric field gradients and quadrupole couplings", "method": {"name": "r²SCAN+rVV10", "program": "dft", "known_error": "In our tests on 74 crystals, 83 quadrupole couplings of various elements lay typically 10% from the measured ones, and within 25% four times in five, though small ones can be far off."}, "notes": ["The gradients are for atoms at rest. Vzz is the tensor's principal value of largest size. A coupling is the size of eQVzz/h, for the isotope's tabulated quadrupole moment Q (Stone, IAEA, INDC(NDS)-0833, 2021).", "Spin–orbit coupling is left out, which can move the gradients at and beside Sb. In our tests it moved some heavy elements' by next to nothing, and Bi's in Bi₂Se₃ by over half.", "The remaining notes are on the crystal's structure and ground state.", "The gap in r²SCAN+rVV10 is typically 20 to 30% too narrow, by our tests.", "With spin–orbit coupling a gap in r²SCAN+rVV10 is usually too narrow, so it needn't be nearer the real one than the gap without."], "values": {"sites": {"Cs": {"Vzz_1e21_V_per_m2": -3.97, "asymmetry": 0.04, "isotope": "133Cs", "quadrupole_coupling_size_MHz": 0.329, "highest_NQR_line_MHz": 0.071}, "Na": {"Vzz_1e21_V_per_m2": 0.97, "asymmetry": 0.17, "isotope": "23Na", "quadrupole_coupling_size_MHz": 2.45, "highest_NQR_line_MHz": 1.23}, "Al": {"Vzz_1e21_V_per_m2": 0.131, "asymmetry": 0.1, "isotope": "27Al", "quadrupole_coupling_size_MHz": 0.464, "highest_NQR_line_MHz": 0.139}, "Sb": {"Vzz_1e21_V_per_m2": -14.1, "asymmetry": 0.32, "Vzz_axis": "at 89° to its shortest bond (to Al)", "isotope": "121Sb", "quadrupole_coupling_size_MHz": 185, "highest_NQR_line_MHz": 54.4}}}, "structure": {"cell": {"a": 7.302, "b": 16.912, "c": 7.082}, "sites": [["Cs", "8j", 0.2282, 0.173, 0], ["Na", "4a", 0, 0, 0.25], ["Al", "4b", 0.5, 0, 0.25], ["Sb", "8j", 0.2047, 0.4121, 0]], "relaxed_in": "r²SCAN+rVV10", "starting_structure": "a calculated one, made by putting other elements into a structure from the Materials Project or the Crystallography Open Database and relaxing it with the learned potential PET-OMat"}, "ground_state": {"method": "r²SCAN+rVV10", "program": "dft", "energy_above_hull_meV_per_atom": 0, "magnetic_order": "none"}, "notes_on_the_results": {"notes": ["By Löwdin's projections, Sb's p orbital along the axis of Vzz holds 1.48 electrons, and the two across it 1.24 each on average. These counts move charge from anions to cations, so they compare only between sites with like neighbours, and to about 0.03 electron. In our tests such counts followed large changes of a gradient, but not always those of about 10%."]}, "run_times": {"this_property": ["r²SCAN+rVV10 single point with electric field gradients (12 atoms, 96 k-points): 54 s on 4 vCPUs (Intel Xeon).", "r²SCAN+rVV10 single point (12 atoms, 96 k-points): 51 s on 4 vCPUs (Intel Xeon).", "Together these used 7.0 vCPU-minutes."]}}